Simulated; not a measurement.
{"material": "amorphous SiO₂/largely crystalline HfO₂ with an oxide layer of 75% Ba and 25% V", "family": "dipole layers between amorphous silica and largely crystalline hafnia", "design": {"dopant": "V", "codopant": "Ba", "share": 75}, "added_cations_1e14_per_cm2": {"Ba": 5.44, "V": 1.81}, "method": "Learned potentials made this structure. NEP89 quenched the two films, and PET-MAD relaxed them, and then, with every mass set to 25 u, melted the middle of the stack at 5000 K, held it at 3200 K for 4.5 ps, cooled it to 1400 K in 9 ps and then to 100 K, and relaxed it. r²SCAN at 500 eV (PAW, Γ point, dipole correction) then relaxed it for up to 12 steps, towards 0.12 eV/Å. Atoms tagged 0 stayed where the potentials put them, and those tagged 2 moved as one body. The undoped stacks' and crystalline oxides' values were calculated beforehand in the DFT code, with the same PAW files. A threshold shift is the vacuum step of a blank, which is the same stack with a layer of HfO₂, less this stack's.", "check_against_measurements": "This method missed its check: for six elements, differences between mean shifts were 0.32 V off, where 0.25 was allowed and predicting no change gives 0.44. That supports a large change's direction, and not its size. The other quantities are unchecked. No measured shift was compared for Ba. No measured shift was compared for V.", "limits": "There is no silicon channel, gate metal or fixed charge, and the layer was put at the interface by hand. The potentials have no explicit long-range electrostatics. PET-MAD's energies favour large dipoles more than r²SCAN's do, so it probably exaggerates differences between layers. The slab's free faces can set its gap. The melt's height is fixed by an assumed volume for each oxide, which the added thickness mostly repeats.", "note": "This is one small glass. Its step scatters from glass to glass by 0.6 to 1.2 V, depending on the layer, so only the mean of many is a prediction. A state's shares are as the DFT code divides it among the atoms, and another division would give other shares.", "zero_of_the_shifts": "The blank only adds HfO₂ to HfO₂, which should shift nothing, yet its vacuum step lies 0.26 ± 0.05 V from that of the stack with no layer, for an unknown cause. So the zero of these shifts is unsure by about that much, and those from the blank were mostly more negative than the measured ones.", "threshold_shift_of_all_cells_V": {"mean": -1.229, "standard_error": 0.091, "cells": 128, "mean_from_the_stack_with_no_layer": -0.965}, "r2SCAN": {"vacuum_step_hafnia_less_silica_eV": -0.868, "slab_gap_eV": 2.813, "highest_filled_state_shares": {"Si": 0.01, "O": 0.92, "Hf": 0.02, "Ba": 0.04, "V": 0.0}, "lowest_empty_state_shares": {"Si": 0.0, "O": 0.29, "Hf": 0.02, "Ba": 0.01, "V": 0.68}, "threshold_shift_V": -0.916, "largest_force_left_eV_per_angstrom": 0.105, "dopants": {"Ba": {"effective_coordination_number": 5.46, "oxygen_bond_angstrom": 2.705, "share_of_its_oxygens_on_Si": 0.39, "share_of_its_oxygens_on_Hf": 0.52}, "V": {"effective_coordination_number": 3.87, "oxygen_bond_angstrom": 1.707, "share_of_its_oxygens_on_Si": 0.12, "share_of_its_oxygens_on_Hf": 0.62}}, "Si_O_Si_bridges": 45, "oxygens_on_one_Si": 6, "O_O_bonds": 0}, "structure_from_the_learned_potentials": {"cell_angstrom": [10.5, 10.5, 30.0], "elements": "Si Si Si O O Si O Si O O O O O Si O Si O Si O O O Si O O Si O O O O O Si Si Si O Si Si O Si O O O O Si O Si O O O O O Si Si O O O Si Si O O O Si O O Si O O O O O O O O O O Hf O Hf Hf Hf O O Hf O O O O O O Hf Hf O Hf Hf O O Hf Hf O O Hf Hf Hf O O O Hf O Hf O Hf Hf O O O O O Hf O O Hf O O O O O O O O O O Hf O O O O O Hf O O Hf O O O Hf Ba V O O O O O Ba Ba Ba O O Ba O V O O Ba O", "tags": "0111111110000101010111011111001000110011111001111100000000010000100101112111222211211221122121221212212121112212111211221111212112112221212222211111111111111111111", "positions_angstrom": [[6.223, 4.49, 6.668], [5.258, 4.408, 9.41], [8.778, 2.276, 10.752], [5.6, 2.11, 12.851], [9.353, 9.231, 12.694], [2.551, 5.386, 9.85], [1.059, 4.867, 9.457], [0.486, 8.987, 12.874], [2.379, 6.966, 9.601], [4.187, 0.811, 6.017], [7.568, 8.087, 6.119], [6.368, 3.982, 8.195], [7.666, 4.291, 5.92], [4.025, 8.558, 11.868], [9.73, 7.758, 7.6], [4.574, 2.124, 11.614], [4.166, 2.169, 8.211], [7.164, 2.274, 13.236], [9.373, 4.705, 7.854], [7.859, 2.983, 11.893], [3.157, 1.84, 12.421], [2.77, 0.409, 13.153], [4.89, 8.663, 6.472], [5.028, 3.352, 10.649], [8.487, 10.478, 12.171], [3.376, 7.31, 12.693], [7.311, 10.286, 11.032], [8.093, 1.669, 9.426], [3.679, 10.112, 8.31], [10.27, 10.38, 7.327], [7.475, 0.145, 9.422], [9.988, 9.17, 8.341], [6.169, 7.696, 6.928], [6.127, 0.39, 8.492], [6.439, 7.267, 10.125], [2.798, 5.739, 12.933], [9.416, 6.224, 5.57], [9.2, 7.764, 6.065], [9.703, 3.499, 10.261], [2.845, 5.069, 11.409], [10.113, 0.378, 15.121], [0.738, 8.044, 11.479], [1.741, 8.324, 10.183], [8.571, 9.499, 9.018], [10.389, 3.931, 8.866], [5.391, 8.15, 11.105], [9.541, 1.049, 11.482], [5.791, 5.766, 10.069], [3.722, 4.767, 8.911], [7.768, 0.758, 13.397], [9.216, 4.729, 6.224], [3.746, 9.859, 6.69], [6.428, 7.874, 8.551], [5.076, 3.48, 6.062], [2.205, 9.547, 6.15], [0.645, 10.102, 5.994], [0.906, 2.618, 6.325], [0.977, 9.071, 8.961], [0.717, 1.18, 5.522], [3.806, 5.149, 14.052], [3.995, 2.358, 6.591], [5.842, 6.102, 6.629], [2.51, 2.918, 6.199], [4.596, 0.791, 8.973], [4.584, 0.878, 10.565], [0.59, 2.769, 7.945], [10.373, 3.712, 5.648], [2.991, 9.141, 10.752], [10.183, 8.895, 5.299], [7.689, 10.188, 17.174], [7.423, 3.141, 14.522], [1.3, 5.63, 13.5], [9.761, 4.71, 22.879], [6.307, 3.371, 18.789], [7.949, 4.742, 19.038], [1.153, 9.371, 17.001], [1.012, 0.574, 23.172], [6.261, 8.483, 24.269], [2.757, 3.236, 24.271], [6.261, 9.957, 22.88], [7.994, 3.332, 20.668], [9.787, 2.348, 20.544], [6.26, 1.984, 22.686], [0.978, 0.856, 20.862], [6.218, 0.533, 19.273], [4.509, 1.94, 24.644], [1.011, 1.945, 24.644], [4.397, 0.834, 21.051], [6.246, 2.206, 20.501], [9.761, 3.238, 24.271], [2.762, 9.96, 22.885], [9.616, 7.386, 20.595], [6.258, 3.235, 24.271], [9.62, 6.206, 18.999], [1.011, 7.193, 24.645], [9.764, 8.487, 24.273], [4.3, 10.175, 19.367], [2.761, 1.987, 22.686], [6.2, 5.926, 19.074], [4.511, 0.573, 23.171], [4.508, 5.821, 23.164], [8.11, 10.07, 19.476], [6.264, 7.233, 22.682], [4.548, 6.08, 21.063], [8.007, 1.94, 24.642], [0.983, 10.425, 18.917], [6.964, 8.343, 18.729], [2.685, 2.351, 20.523], [8.012, 7.19, 24.638], [1.01, 5.826, 23.168], [6.317, 7.278, 20.563], [1.007, 4.387, 24.698], [9.845, 3.634, 18.882], [0.993, 3.491, 20.822], [4.372, 4.743, 16.994], [4.509, 4.381, 24.692], [0.997, 4.955, 19.033], [1.024, 6.419, 20.86], [9.767, 1.989, 22.687], [2.762, 8.485, 24.271], [2.811, 0.986, 18.943], [8.11, 4.878, 17.069], [10.006, 8.972, 19.37], [8.07, 0.843, 21.054], [8.009, 4.382, 24.693], [8.024, 6.043, 21.001], [9.763, 9.959, 22.884], [4.719, 8.549, 20.464], [2.594, 3.646, 18.855], [6.26, 4.707, 22.879], [2.947, 7.348, 20.562], [7.952, 8.614, 20.918], [4.512, 7.188, 24.638], [2.76, 7.236, 22.684], [9.772, 7.239, 22.685], [4.493, 3.327, 20.591], [8.01, 5.822, 23.167], [2.375, 9.049, 19.606], [2.758, 4.709, 22.882], [8.011, 0.571, 23.171], [4.513, 9.63, 24.696], [8.009, 9.631, 24.697], [1.013, 9.635, 24.701], [4.508, 4.696, 18.949], [2.488, 3.59, 15.82], [1.05, 0.211, 15.849], [2.477, 0.681, 14.759], [1.062, 5.459, 17.092], [3.991, 9.813, 12.964], [9.609, 0.957, 18.966], [7.872, 7.146, 10.781], [9.547, 7.062, 16.572], [8.733, 2.228, 16.65], [6.146, 5.211, 15.361], [0.805, 8.37, 14.303], [6.736, 7.82, 16.006], [9.593, 5.862, 11.899], [1.358, 10.338, 12.592], [6.479, 8.973, 17.187], [2.938, 6.197, 18.982], [0.994, 1.427, 17.029], [2.698, 7.297, 15.937], [4.798, 9.406, 17.421]]}, "structure_after_r2SCAN": {"cell_angstrom": [10.5, 10.5, 30.0], "elements": "Si Si Si O O Si O Si O O O O O Si O Si O Si O O O Si O O Si O O O O O Si Si Si O Si Si O Si O O O O Si O Si O O O O O Si Si O O O Si Si O O O Si O O Si O O O O O O O O O O Hf O Hf Hf Hf O O Hf O O O O O O Hf Hf O Hf Hf O O Hf Hf O O Hf Hf Hf O O O Hf O Hf O Hf Hf O O O O O Hf O O Hf O O O O O O O O O O Hf O O O O O Hf O O Hf O O O Hf Ba V O O O O O Ba Ba Ba O O Ba O V O O Ba O", "tags": "0111111110000101010111011111001000110011111001111100000000010000100101112111222211211221122121221212212121112212111211221111212112112221212222211111111111111111111", "positions_angstrom": [[6.223, 4.49, 6.668], [5.243, 4.449, 9.358], [8.724, 2.323, 10.636], [5.496, 2.152, 12.807], [9.344, 9.354, 12.575], [2.572, 5.433, 9.661], [1.068, 4.873, 9.411], [0.472, 9.059, 12.691], [2.367, 6.992, 9.347], [4.187, 0.811, 6.017], [7.568, 8.087, 6.119], [6.368, 3.982, 8.195], [7.666, 4.291, 5.92], [4.109, 8.568, 11.83], [9.73, 7.758, 7.6], [4.527, 2.193, 11.535], [4.166, 2.169, 8.211], [7.06, 2.454, 13.071], [9.373, 4.705, 7.854], [7.658, 3.006, 11.626], [3.058, 1.907, 12.195], [2.765, 0.475, 12.937], [4.89, 8.663, 6.472], [4.967, 3.399, 10.567], [8.474, 10.642, 12.157], [3.545, 7.319, 12.72], [7.324, 10.417, 10.998], [8.184, 1.664, 9.272], [3.679, 10.112, 8.31], [10.27, 10.38, 7.327], [7.495, 0.174, 9.38], [9.988, 9.17, 8.341], [6.169, 7.696, 6.928], [6.127, 0.39, 8.492], [6.487, 7.257, 10.114], [2.968, 5.718, 12.773], [9.416, 6.224, 5.57], [9.2, 7.764, 6.065], [9.69, 3.548, 10.248], [2.914, 5.223, 11.204], [10.136, 0.816, 14.634], [0.767, 8.03, 11.377], [1.79, 8.29, 10.095], [8.571, 9.499, 9.018], [10.389, 3.931, 8.866], [5.504, 8.188, 11.112], [9.531, 1.196, 11.462], [5.74, 5.806, 10.038], [3.744, 4.795, 8.741], [7.728, 0.967, 13.34], [9.216, 4.729, 6.224], [3.746, 9.859, 6.69], [6.428, 7.874, 8.551], [5.076, 3.48, 6.062], [2.205, 9.547, 6.15], [0.645, 10.102, 5.994], [0.906, 2.618, 6.325], [0.977, 9.071, 8.961], [0.717, 1.18, 5.522], [4.037, 4.911, 13.637], [3.995, 2.358, 6.591], [5.842, 6.102, 6.629], [2.51, 2.918, 6.199], [4.596, 0.791, 8.973], [4.614, 0.893, 10.551], [0.59, 2.769, 7.945], [10.373, 3.712, 5.648], [3.072, 9.032, 10.674], [10.183, 8.895, 5.299], [7.706, 11.084, 16.676], [7.352, 3.54, 14.174], [1.489, 5.597, 13.378], [9.726, 5.68, 22.353], [6.229, 4.317, 18.273], [7.921, 5.657, 18.489], [1.016, 9.993, 16.676], [0.977, 1.545, 22.646], [6.226, 9.453, 23.743], [2.722, 4.206, 23.746], [6.226, 10.927, 22.354], [7.953, 4.281, 20.124], [9.742, 3.287, 20.036], [6.225, 2.954, 22.161], [0.957, 1.792, 20.361], [6.189, 1.482, 18.746], [4.474, 2.91, 24.118], [0.976, 2.915, 24.118], [4.368, 1.785, 20.52], [6.21, 3.144, 19.978], [9.726, 4.208, 23.746], [2.727, 10.93, 22.36], [9.571, 8.314, 20.085], [6.223, 4.205, 23.745], [9.574, 7.126, 18.49], [0.976, 8.163, 24.119], [9.729, 9.457, 23.747], [4.277, 11.121, 18.833], [2.726, 2.957, 22.16], [6.21, 6.878, 18.544], [4.476, 1.543, 22.645], [4.473, 6.791, 22.639], [8.071, 10.998, 18.97], [6.229, 8.203, 22.156], [4.514, 7.022, 20.512], [7.972, 2.91, 24.117], [0.942, 11.348, 18.478], [6.948, 9.267, 18.217], [2.682, 3.294, 20.012], [7.977, 8.16, 24.112], [0.975, 6.796, 22.643], [6.298, 8.229, 20.034], [0.972, 5.357, 24.172], [9.822, 4.549, 18.379], [0.965, 4.415, 20.309], [4.338, 5.828, 16.531], [4.474, 5.351, 24.167], [0.949, 5.886, 18.574], [0.989, 7.367, 20.351], [9.732, 2.959, 22.162], [2.726, 9.455, 23.745], [2.789, 1.942, 18.411], [8.09, 5.683, 16.519], [9.977, 9.927, 18.948], [8.023, 1.795, 20.535], [7.974, 5.352, 24.168], [7.984, 6.989, 20.489], [9.728, 10.93, 22.359], [4.696, 9.491, 19.92], [2.609, 4.61, 18.385], [6.225, 5.677, 22.353], [2.919, 8.319, 20.054], [7.903, 9.556, 20.416], [4.477, 8.158, 24.112], [2.724, 8.206, 22.159], [9.736, 8.209, 22.16], [4.476, 4.284, 20.12], [7.974, 6.792, 22.641], [2.368, 10.016, 19.123], [2.723, 5.679, 22.357], [7.976, 1.541, 22.646], [4.478, 10.6, 24.17], [7.974, 10.602, 24.171], [0.978, 10.605, 24.176], [4.505, 5.678, 18.5], [2.514, 4.199, 15.656], [1.004, 0.744, 15.491], [2.528, 0.797, 14.523], [1.03, 6.259, 16.653], [3.993, 9.873, 12.851], [9.57, 1.888, 18.485], [7.912, 7.062, 10.768], [9.512, 7.961, 16.041], [8.849, 3.057, 16.197], [6.144, 5.868, 14.807], [0.764, 8.43, 14.104], [6.695, 8.687, 15.529], [9.794, 5.831, 11.843], [1.377, 10.369, 12.357], [6.467, 9.883, 16.662], [2.896, 7.19, 18.461], [0.926, 2.076, 16.563], [2.859, 7.996, 15.846], [4.784, 10.31, 16.925]]}, "run_times": ["melt and quench of 2 cells with the learned potential PET-MAD, 64 runs (163 atoms): 2,195 to 5,053 s each on 4 vCPUs (AMD EPYC, Intel Xeon).", "r²SCAN relaxation, 128 runs (163 atoms): 127 to 901 s each on 16 vCPUs (AMD EPYC, Intel Xeon).", "HSE06 single point, 4 runs (163 atoms): 440 to 866 s each on 16 vCPUs (AMD EPYC, Intel Xeon)."]}